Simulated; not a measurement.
{"title": "H₂O forming from OH and a neighbouring OH, on bare rutile GeO₂(110) (after 2 HBr)", "sort": "an anion's removal by a neighbour's proton", "process": "chemical etching, by neutral molecules or atoms in a vacuum, with no ions, light or solvent", "equation": "*OH + *OH → *O + H₂O(g)", "notation": "A star marks an atom that is bound to the rest of the solid, a dot a dangling bond, and (g) one molecule or atom in the gas.", "surface": "bare rutile GeO₂(110). The surface had already been through *Ge + *O + HBr(g) → *Ge–Br + *O–H. Then came *Ge + *O + HBr(g) → *Ge–Br + *O–H. Each earlier step gave the lowest such product that a search found, whatever its barrier. Their halogens were then tried in other places nearby, which gave no form over 0.1 eV lower.", "series": [{"series": "An anion takes a neighbour's proton and leaves (the earlier steps: 2 × HBr)", "what_changes": "the surface and its site", "here": "bare rutile GeO₂(110); OH"}], "method": {"slab": "The slab was cut from the bulk crystal, with 4 trilayers, of which the lowest 2 are held. Its back is bare and relaxed. For this record DFT relaxed all but the 72 held atoms of the slab's 148 (Ge₄₈H₂O₉₆Br₂), in a periodic cell of 10.62 by 10.62 Å at 72° (1.07 nm²) that is 25 Å high. The cell's sides and the held atoms' places were set beforehand, with our DFT code, another plane-wave PAW code.", "dft": "Plane-wave PAW DFT in VASP 6.6.1, with a cutoff of 500 eV, the Γ point alone, Gaussian smearing of 0.01 eV and a dipole correction. Each gas is one molecule in a box, at the same cutoff. The PAW datasets are VASP's Br_GW, Ge_d, H_GW and O_GW_new, whose projectors are applied in real space on slabs. Structures were converged on r²SCAN+rVV10's own forces, to 0.03 eV/Å unless a doubt says otherwise, by our optimiser, in which a learned potential only chooses the next point. Each energy is then a single point from a fresh start, with its total moment held at a whole number. Where a closed shell on a slab had orbitals that polarise easily, or a narrow gap, a start with opposed moments was tried too, and a triplet if that won, if the gap was narrow or, in r²SCAN+rVV10, if one atom had filled and empty levels close together. A molecule with a small gap was tried at other total moments. Other methods began from r²SCAN+rVV10's moments, and on a slab kept an open shell's total. The lowest state is given, and that search can miss a lower one. The values in HSE06-D3(BJ), rev-vdW-DF2 and RPBE are such single points on r²SCAN+rVV10's structures, and not those methods' own minima or saddles. RPBE has no dispersion term, so can put a state that dispersion binds, as it does a large adsorbed molecule, far too high. Short launches in RPBE start each run, seed its spins, and print the charges of r²SCAN+rVV10's orbitals, which they then hold still. Their energies and forces, of which VASP can warn, aren't used. HSE06's exact exchange is on VASP's coarser grid (PRECFOCK = Fast), which by an estimate puts about 1% of such cases off by 0.02 to 0.05 eV, or over 10% of a small value.", "search": "Paths were searched with the potential PET-MAD (PET-MAD-S 1.6, learned from r²SCAN without spin), with D3(BJ) added. From 2 choices of reacting atoms it relaxed 96 poses with the bonds half made, tried to climb from 2 of them to saddles, and drove the bonds from 10 other starts, and found 12 paths, repeats included. 2 of the lowest paths were then tried in DFT. The record gives the lowest, preferring those without side reactions. Each saddle has a negative curvature in DFT, and was followed down on both sides. A lower path, or another reaction altogether, may exist. Beside those counts, a second search from 22 new starts, with another learned potential, offered DFT one further path. The path that is given came from it. The lowest product was also sought by a second search, from new starts.", "zero_point_terms": "They are harmonic, from the vibrations of 15 atoms at and around the reacting bonds, with all the others held. DFT's are from central differences of 0.03 Å, which soften the turning of an X–H, so that a free H₂'s or HF's reads up to about 200i cm⁻¹. "}, "known_errors": ["This sort of step hasn't been checked against measurements. Where 17 saddles from the same search were set against experiments, mostly for small molecules on silicon and metals, r²SCAN+rVV10's energy from the gas was off by 0.38 eV on average (70% of their mean size), and too low in 16. These checks, and any counts of repeated searches, are from calculations in our DFT code, another code. The quickest 26 of 28 steps that were searched afresh in both codes had the same sort of outcome, though in one a search found only a part of the path. Their r²SCAN+rVV10 barriers and other energies differed by a mean 0.018 eV (under 2%), and by at most 0.05 eV but for two reaction energies (0.13 and 0.28 eV), whose searches probably found different products. The other 2 weren't compared.", "In a random 44 steps with a whole barrier, a harder search from another seed moved that by a mean 0.04 eV (3%), and lowered no highest saddle by over 0.05 eV, but in two it found only a barrier 0.3 or 0.5 eV (5 or 48%) higher. Of eight with a partial or stray path, it lowered one by 1.05 eV (75% of those barriers' mean). Of 11 with no barrier, it gave a saddle in one. ", "Energies are electronic ones, extrapolated to no smearing, with no zero-point, thermal or entropy terms and no spin–orbit coupling. They hold for this slab and coverage, and the slab's size wasn't varied for this case.", "A surface that earlier steps prepared may not be in its lowest form. "], "doubts": ["Binding on this face changes with the number of layers. On the bare slab, split water is bound about 0.1 eV (7%) more weakly than with five or six."], "reacting_bonds": {"mechanism_searched": "A proton moves from OH to OH, which leaves as H₂O.", "site_and_mechanism": "directly", "bonds_to_form": ["O144–H146"], "bonds_to_break": ["O139–H146"], "bonds_free_to_break_or_stay": ["O144–Ge125", "O144–Ge126"]}, "outcome": "One saddle was found on the path. The step's largest rise is from the surface before the step to the products apart.", "values": [{"quantity": "barrier"}, {"quantity": "reverse barrier"}, {"quantity": "largest rise", "definition": "Each method's own largest rise from one state to a later one, between the reactants and the products, among the states that it calculated. In r²SCAN+rVV10 it's from the surface before the step to the products apart. In r²SCAN+rVV10 its surface after the step lies 0.89 eV above the lowest product found, so a better way to the gas may need up to that much less.", "eV": {"r²SCAN+rVV10": 3.41, "HSE06-D3(BJ)": 3.25, "rev-vdW-DF2": 2.91, "RPBE": 1.96}, "agreement": "The slab's 3 methods with dispersion span 0.50 eV, or 15% of r²SCAN+rVV10's value.", "zero_point_term_to_add_eV": {"r²SCAN+rVV10": -0.13}}, {"quantity": "reaction energy", "definition": "The energy of the products apart less that of the surface before the step. It's negative where the step releases energy. The surface after was relaxed from this path's end, and may not be in its lowest form.", "eV": {"r²SCAN+rVV10": 3.41, "HSE06-D3(BJ)": 3.25, "rev-vdW-DF2": 2.91, "RPBE": 1.86}, "agreement": "The slab's 3 methods with dispersion agree on the sign, and span 0.50 eV, or 15% of r²SCAN+rVV10's value. RPBE, without dispersion, has the same sign as r²SCAN+rVV10.", "zero_point_term_to_add_eV": {"r²SCAN+rVV10": -0.13}}, {"quantity": "reaction energy to the lowest product found", "definition": "The same equation's energy, to the lowest product of a separate search over sites and conformers, which a learned potential proposed and DFT relaxed. No path to that product was calculated. This case's series take this value. Its route or site: directly. In it Ge121 is bonded to O140, O110, O133, O109, O130 and Br145; Ge126 is bonded to O144, O114, O138, O109, O129 and Br145; O144 is bonded to Ge125 and Ge126. The lowest product also has Ge115–Br147, Ge121–Br145 and Ge126–Br145 formed, and Ge115–Br145 and Ge117–Br147 parted, which its energy includes.", "eV": {"r²SCAN+rVV10": 2.52, "HSE06-D3(BJ)": 2.34, "rev-vdW-DF2": 2.19, "RPBE": 1.54}, "agreement": "The slab's 3 methods with dispersion agree on the sign, and span 0.33 eV, or 13% of r²SCAN+rVV10's value. RPBE, without dispersion, has the same sign as r²SCAN+rVV10."}, {"quantity": "reaction energy before anything leaves", "definition": "The energy of the path's end less that of the surface before the step.", "eV": {"r²SCAN+rVV10": 1.46, "HSE06-D3(BJ)": 1.47, "rev-vdW-DF2": 1.29, "RPBE": 1.14}, "agreement": "The slab's 3 methods with dispersion agree on the sign, and span 0.18 eV, or 12% of r²SCAN+rVV10's value. RPBE, without dispersion, has the same sign as r²SCAN+rVV10.", "zero_point_term_to_add_eV": {"r²SCAN+rVV10": -0.04}}, {"quantity": "desorption energy of what leaves", "definition": "The energy of the products apart less that of the path's end. It includes the surface's relaxation afterwards, and no barrier to it was searched for. In r²SCAN+rVV10 its surface after the step lies 0.89 eV above the lowest product found, so a better way to the gas may need up to that much less.", "eV": {"r²SCAN+rVV10": 1.95, "HSE06-D3(BJ)": 1.78, "rev-vdW-DF2": 1.62, "RPBE": 0.72}, "agreement": "The slab's 3 methods with dispersion agree on the sign, and span 0.33 eV, or 17% of r²SCAN+rVV10's value. RPBE, without dispersion, has the same sign as r²SCAN+rVV10.", "zero_point_term_to_add_eV": {"r²SCAN+rVV10": -0.09}}], "states": {"about": "All of these are r²SCAN+rVV10's, unless a key names another method. An atom's number is its place in the cell, and a bonded neighbour is any atom within about 1.3 times the sum of the covalent radii, which at a saddle can be a mere contact. Energies count from the surface before the step, with any arriving gas far away. An imaginary wavenumber is from DFT's curvature along a direction that the optimiser's model gave, so its size is roughly a lower limit. Stiff vibrations are the harmonic ones above 1300 cm⁻¹, of the atoms around the reacting bonds alone. A slab's gap and edges are those of the whole thin slab at its k-points, surface states and underside included, so they aren't the material's own. Where a molecule has no bound empty level, its LUMO is a state of its box. The dipole is the whole cell's, and is positive where its positive end is on top. Bader's charges are from VASP's smooth valence density, in basins that critic2 found, and in tests lay up to 0.23 e from those of our DFT code (about 6% of Si's, and 10% of H's). ", "in_order": [{"state": "the surface before the step", "is": "a minimum", "energy_eV": 0.0, "lengths_Å": {"O144–H146": 3.04, "O139–H146": 0.99, "O144–Ge125": 1.94, "O144–Ge126": 1.91}, "stiff_vibrations_per_cm": [3206, 3216], "bonded_neighbours_Å": {"Ge125": "O143 1.78, O113 1.88, O128 1.90, O137 1.94, O144 1.94, O114 1.95", "Ge126": "O114 1.88, O109 1.88, O138 1.88, O129 1.88, O144 1.91, O139 1.91", "O139": "H146 0.99, Ge126 1.91, Ge121 1.94", "O144": "H148 0.99, Ge126 1.91, Ge125 1.94", "H146": "O139 0.99"}, "bader_charges_e": {"Ge125": 2.55, "Ge126": 2.58, "O139": -1.29, "O144": -1.29, "H146": 0.66}, "gap_eV": {"r²SCAN+rVV10": 2.2, "HSE06-D3(BJ)": 3.12}, "band_edges_from_the_vacuum_eV": {"r²SCAN+rVV10": {"highest_filled": -7.93, "lowest_empty": -5.72}, "HSE06-D3(BJ)": {"highest_filled": -8.5, "lowest_empty": -5.38}}, "dipole_e_Å": 0.12}, {"state": "the path's start", "is": "a minimum", "energy_eV": 0.0, "lengths_Å": {"O144–H146": 3.04, "O139–H146": 0.99, "O144–Ge125": 1.94, "O144–Ge126": 1.91}}, {"state": "the saddle", "is": "a saddle", "energy_eV": 2.28, "lengths_Å": {"O144–H146": 1.28, "O139–H146": 1.23, "O144–Ge125": 2.83, "O144–Ge126": 1.93}, "angles_deg": {"O139–H146–O144": 134, "Ge125–O144–H146": 153, "Ge126–O144–H146": 73}, "imaginary_wavenumber_per_cm": 1391, "stiff_vibrations_per_cm": [1787, 3244], "bonded_neighbours_Å": {"Ge125": "O143 1.77, O113 1.79, O114 1.87, O128 1.88, O137 1.92", "Ge126": "O109 1.84, O139 1.85, O114 1.87, O129 1.89, O138 1.90, O144 1.93", "O139": "H146 1.23, Ge121 1.85, Ge126 1.85", "O144": "H148 0.99, Ge126 1.93", "H146": "O139 1.23"}, "bader_charges_e": {"Ge125": 2.49, "Ge126": 2.56, "O139": -1.28, "O144": -1.28, "H146": 0.64}, "gap_eV": {"r²SCAN+rVV10": 1.66, "HSE06-D3(BJ)": 2.61}, "dipole_e_Å": 0.02}, {"state": "the path's end", "is": "a minimum", "energy_eV": 1.46, "lengths_Å": {"O144–H146": 0.97, "O139–H146": 2.98, "O144–Ge125": 2.21, "O144–Ge126": 2.18}, "stiff_vibrations_per_cm": [1569, 2364, 3677], "bonded_neighbours_Å": {"Ge125": "O143 1.78, O113 1.82, O128 1.88, O114 1.89, O137 1.93, O144 2.21", "Ge126": "O139 1.78, O109 1.82, O129 1.89, O138 1.90, O114 1.90, O144 2.18", "O139": "Ge126 1.78, Ge121 1.81", "O144": "H146 0.97, H148 1.05, Ge126 2.18, Ge125 2.21", "H146": "O144 0.97"}, "bader_charges_e": {"Ge125": 2.52, "Ge126": 2.53, "O139": -1.21, "O144": -1.29, "H146": 0.68}, "gap_eV": {"r²SCAN+rVV10": 1.72, "HSE06-D3(BJ)": 2.67}, "dipole_e_Å": 0.22}, {"state": "the surface after the step", "is": "a minimum", "bonded_neighbours_Å": {"Ge125": "O143 1.77, O113 1.78, O114 1.86, O128 1.87, O137 1.93", "Ge126": "O139 1.78, O109 1.78, O114 1.87, O129 1.88, O138 1.90", "O139": "Ge126 1.78, Ge121 1.81"}, "bader_charges_e": {"Ge125": 2.48, "Ge126": 2.48, "O139": -1.19}, "gap_eV": {"r²SCAN+rVV10": 1.81, "HSE06-D3(BJ)": 2.77}, "band_edges_from_the_vacuum_eV": {"r²SCAN+rVV10": {"highest_filled": -7.9, "lowest_empty": -6.09}, "HSE06-D3(BJ)": {"highest_filled": -8.51, "lowest_empty": -5.74}}, "dipole_e_Å": -0.05}, {"state": "the leaving gas", "is": "a molecule of H₂O", "lengths_Å": {"O144–H146": 0.96}, "stiff_vibrations_per_cm": [1635, 3783, 3887], "bonded_neighbours_Å": {"O144": "H148 0.96, H146 0.96", "H146": "O144 0.96"}, "bader_charges_e": {"O144": -1.24, "H146": 0.62}, "homo_lumo_gap_eV": {"r²SCAN+rVV10": 7.2, "HSE06-D3(BJ)": 7.96}}]}, "structures": {"about": "Positions in Å of the reacting groups and the atoms that hold them, with the vacuum along +z. The minima and saddles are r²SCAN+rVV10's. The slab is periodic in its plane, so two bonded atoms may be printed a cell apart.", "the path's start": "O109 13.98 10.10 15.50; O113 9.24 6.74 15.45; O114 11.59 8.39 15.50; Ge121 15.19 10.99 16.74; Ge125 10.39 7.49 16.74; Ge126 12.79 9.24 16.66; O128 11.55 5.99 16.66; O129 13.94 7.75 16.69; O137 9.34 9.12 16.77; O138 11.64 10.73 16.69; O139 13.94 10.09 17.93; O143 9.29 6.73 17.92; O144 11.63 8.40 17.93; H146 13.50 10.71 18.55; H148 12.08 7.77 18.55"}, "run_times": ["search for the lowest product with the learned potential PET-MAD and D3(BJ), 3 runs (146 to 148 atoms): 435 to 617 s each on 16 vCPUs (AMD EPYC).", "r²SCAN+rVV10 relaxation in VASP, with the learned potential PET-MAD choosing the steps, 10 runs (144 to 148 atoms): 805 to 1,796 s each on 32 vCPUs (AMD EPYC, Intel Xeon).", "r²SCAN+rVV10 single point in VASP, after a rough start in RPBE, 14 runs (144 to 148 atoms): 521 to 7,177 s each on 32 vCPUs (AMD EPYC, Intel Xeon).", "r²SCAN+rVV10 relaxation of a molecule in VASP, with the learned potential PET-MAD choosing the steps, 2 runs (2 to 3 atoms): 61 to 97 s each on 8 vCPUs (AMD EPYC).", "r²SCAN+rVV10 single point of a molecule in VASP, after a rough start in RPBE, 2 runs (2 to 3 atoms): 93 to 95 s each on 8 vCPUs (AMD EPYC).", "relaxations with the learned potential PET-MAD and D3(BJ), 3 runs (145 to 148 atoms): 219 to 850 s each on 8 vCPUs (AMD EPYC).", "search for the step's paths with the learned potential PET-MAD and D3(BJ) (148 atoms): 722 s on 16 vCPUs (Intel Xeon).", "starts for a second search with the learned potential PET-MAD and D3(BJ) (148 atoms): 404 s on 8 vCPUs (AMD EPYC).", "searches for saddles and their ends with a learned potential, and not DFT (148 atoms): 21 s on one shared H100.", "single points on a second search's paths with the learned potential PET-MAD and D3(BJ) (148 atoms): 61 s on 4 vCPUs (AMD EPYC).", "r²SCAN+rVV10 search for saddles and their ends in VASP, with the learned potential PET-MAD choosing the steps, 2 runs (148 atoms): 16,534 to 19,961 s each on 32 vCPUs (AMD EPYC).", "first guesses at the step's saddles with the learned potential PET-MAD and D3(BJ) (148 atoms): 585 s on 16 vCPUs (AMD EPYC).", "relaxations with a learned potential, and not DFT (145 atoms): 13 s on one shared H100.", "checks of the proposed structures with the learned potential PET-MAD and D3(BJ) (148 atoms): 34 s on 8 vCPUs (AMD EPYC).", "rev-vdW-DF2 single point in VASP, after a rough start in RPBE, 5 runs (145 to 148 atoms): 475 to 1,387 s each on 16 vCPUs (AMD EPYC, Intel Xeon).", "RPBE single point in VASP, after a rough start in RPBE, 5 runs (145 to 148 atoms): 324 to 447 s each on 16 vCPUs (AMD EPYC, Intel Xeon).", "HSE06-D3(BJ) single point in VASP, after a rough start in RPBE, 5 runs (145 to 148 atoms): 703 to 1,119 s each on 32 vCPUs (AMD EPYC, Intel Xeon).", "rev-vdW-DF2 single point of a molecule in VASP, after a rough start in RPBE (3 atoms): 49 s on 8 vCPUs (AMD EPYC).", "RPBE single point of a molecule in VASP, after a rough start in RPBE (3 atoms): 29 s on 8 vCPUs (AMD EPYC).", "HSE06-D3(BJ) single point of a molecule in VASP, after a rough start in RPBE (3 atoms): 44 s on 8 vCPUs (AMD EPYC).", "r²SCAN+rVV10 force constants by finite differences in VASP, 4 runs (145 to 148 atoms): 12,209 to 31,002 s each on 32 vCPUs (AMD EPYC, Intel Xeon).", "r²SCAN+rVV10 force constants by finite differences in VASP (3 atoms): 440 s on 8 vCPUs (AMD EPYC)."]}